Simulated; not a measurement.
{"formula": "Bi25FeO40", "space_group": "P23", "property": "refractive index and optical absorption", "method": {"name": "r²SCAN+U by independent particles, moved to HSE06's gap, without excitons, local fields, phonons or spin–orbit coupling", "program": "dft", "known_error": "We have no test on magnets, and in our tests on 54 other crystals with direct gaps over 1.2 eV, it missed the refractive index measured below the gap by 3% on average."}, "notes": ["In a magnet one shift for all transitions is crude, and those within an ion's own shell, which colour many such crystals, are missing. If p, d or f levels of Bi form a band edge, spin–orbit coupling mixes them, which can brighten a weak or forbidden transition, though not one that parity forbids.", "Spin–orbit coupling, which is left out, widens the band gap by an estimated 0.06 eV, and may move the onsets by as much.", "The onsets share the error of HSE06's gap. In our tests on 44 magnetic insulators of 3d metals, HSE06 missed the measured gap, mostly an edge of absorption, by 0.7 eV on average, and was usually too wide.", "The remaining notes are on the crystal's structure and ground state.", "In our tests on oxides, the gap in r²SCAN with a U missed measured ones by 0.5 eV on average, and was about as often too wide as too narrow.", "r²SCAN+U can choose the wrong magnetic order, or give one to a crystal that really has none."], "caution": "Some of these results are doubtful; see the notes after them.", "structure": {"cell": {"a": 10.254}, "sites": [["Bi", "1a", 0, 0, 0], ["Bi", "12j", 0.0165, 0.1799, 0.3239], ["Bi", "12j", 0.1849, 0.4857, 0.6733], ["Fe", "1b", 0.5, 0.5, 0.5], ["O", "4e", 0.1854, 0.1854, 0.1854], ["O", "4e", 0.3926, 0.3926, 0.3926], ["O", "4e", 0.6925, 0.6925, 0.6925], ["O", "4e", 0.8875, 0.8875, 0.8875], ["O", "12j", 0.0113, 0.3676, 0.7428], ["O", "12j", 0.1356, 0.2493, 0.4873]], "relaxed_in": "r²SCAN+U (U = 2.5 eV on Fe)", "starting_structure": "a calculated one from the Materials Project"}, "values": {"refractive_index_at_long_wavelengths": 2.33, "electronic_permittivity": 5.44, "refractive_index_at_589_nm": 2.44, "abbe_number": null, "onset_of_direct_absorption_at_1_per_μm_eV": 2.73, "onset_above_band_gap_eV": 0.5, "onset_of_direct_absorption_at_10_per_μm_eV": 4.27, "direct_absorption_at_589_nm_per_μm": 0, "efficiency_of_an_ideal_solar_cell_0.5_μm_thick_by_direct_absorption_percent": 7.7}, "ground_state": {"method": "r²SCAN+U", "program": "dft", "energy_above_hull_meV_per_atom": 12, "magnetic_order": "ferromagnetic", "kind_of_order_is_decided_in_this_method": false}, "notes_on_the_results": {"notes": ["Every transition is moved up by 0.89 eV, which makes the least direct gap 2.24 eV, as in HSE06. That is also its band gap, to within 0.02 eV. The calculated cell is nearly 2 copies of a smaller one, whose bands it folds together, so the least direct gap here may be an indirect gap of that smaller cell.", "The transition across r²SCAN+U's least direct gap, at Γ in this cell's folded zone, is forbidden or nearly so: its Kane energy 2|p|²/m is under 0.01 eV. The first transition at that point whose mean Kane energy is 1 eV or more lies 1.59 eV higher.", "Direct absorption that is under 1 per μm, but can still matter in a thick piece, begins at the least direct gap of 2.24 eV.", "Up to 9 eV, the mean ε₂, smoothed by 0.1 eV, has peaks of 0.54 at 3.3 eV and 8.5 at 6.4 eV.", "The index rises by 0.1011 from 656 to 486 nm, for an Abbe number of 14.3, which doesn't count, since the crystal absorbs at or near those wavelengths.", "Sunlight (AM1.5G) offers 10.2 mA/cm² above the band gap of 2.23 eV, of which a film 500 nm thick on a mirror, with no reflection at its front, absorbs 4.4. With only the radiative loss of a perfect absorber with that gap, a film's efficiency would be 7.7%.", "The remaining notes are on the crystal's structure and ground state.", "The magnetic order is undecided, since the lowest states are too close to rank with confidence. The spins lie 10.3 Å or more apart and hardly couple, so they would be paramagnetic at all but the lowest temperatures."]}, "run_times": {"this_property": ["HSE06 single point with band energies (66 atoms, 4 k-points, bands at 2 k-points, spin-polarised): 71 s on 32 vCPUs (AMD EPYC).", "r²SCAN+U single point with independent-particle optics (66 atoms, 4×4×4 k-mesh, 541 bands, k·p interpolation between the k-points, spin-polarised): 6.0 min on 16 vCPUs (AMD EPYC).", "r²SCAN+U single point with independent-particle optics (66 atoms, 4×4×4 k-mesh, 1 k-point for the optics, 91 empty bands, spin-polarised): 7.1 min on 16 vCPUs (AMD EPYC).", "Together these used 4.1 vCPU-hours."]}}